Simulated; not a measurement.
{"material": "amorphous Si₅₉Al₄₁ oxynitride with 49% N", "nominal_atomic_percent": {"Al": 16.79, "N": 28.93, "O": 30.11, "Si": 24.16}, "how_its_cells_were_made": "The learned potential PET-MAD-S 1.6 cooled 6 melts of about 100 atoms (starting temperature 3700 to 4100 K) at 82 to 91 K/ps, with its pressure corrected to DFT's, to 45% of their starting temperature, and then to 300 K in a few ps. VASP, in r²SCAN+rVV10 without spin, then relaxed each glass's atoms and volume at 0 K. Springs kept the hot anions from pairing. So fast a quench leaves more disorder than a real glass has, and the composition may really crystallise or unmix.", "cell": "Number 1 of 6. One cell's values scatter about the glass's.", "atoms_in_the_cell": {"Al": 17, "N": 29, "O": 30, "Si": 24}, "structure": {"method": "A learned potential's quench, last relaxed in r²SCAN+rVV10 by our DFT code.", "cubic_cell_side_angstrom": 10.625, "positions_angstrom": {"Al": [[5.73, 3.4, 10.29], [0.05, 2.15, 5.71], [0.18, 5.27, 6.16], [7.92, 9.78, 1.74], [5.22, 0.29, 10.01], [4.53, 5.81, 1.12], [7.95, 2.89, 8.69], [0.26, 2.79, 2.1], [0.64, 6.48, 9.34], [6.64, 5.9, 8.45], [4.03, 10.4, 7.35], [6.4, 4.3, 2.34], [10.19, 7.91, 7.28], [8.46, 0.71, 3.99], [1.75, 8.89, 2.34], [3.73, 8.25, 4.58], [7.28, 7.04, 0.76]], "N": [[10.08, 1.22, 1.47], [4.79, 7.8, 0.32], [0.04, 5.23, 10.58], [7.11, 7.6, 9.48], [8.35, 10.07, 10.62], [8.07, 10.52, 5.54], [2.09, 5.11, 8.98], [0.34, 9.05, 1.18], [4.71, 1.4, 6.47], [8.75, 7.68, 6.2], [8.08, 9.77, 7.86], [1.31, 10.42, 3.1], [5.26, 0.09, 1.2], [9.32, 2.26, 4.49], [9.24, 4.92, 5.31], [0.23, 0.11, 9.68], [1.25, 2.73, 8.95], [9.71, 4.17, 2.46], [4.84, 6.52, 8.53], [10.17, 1.26, 7.25], [9.93, 8.15, 9.18], [6.87, 4.24, 9.07], [2.26, 0.32, 7.79], [1.81, 7.98, 9.72], [3.8, 3.83, 7.73], [4.92, 9.58, 8.78], [6.06, 2.83, 1.34], [5.2, 1.92, 9.27], [4.38, 6.53, 5.09]], "O": [[7.32, 4.05, 3.73], [3.13, 9.1, 1.29], [4.73, 8.85, 3.28], [8.91, 2.12, 9.85], [1.54, 3.25, 0.96], [0.62, 9.03, 6.5], [2.3, 7.79, 3.61], [6.35, 5.62, 1.1], [0.06, 6.21, 7.64], [4.35, 4.6, 10.37], [9.22, 9.86, 3.03], [0.46, 6.44, 2.5], [5.75, 1.7, 3.78], [3.22, 9.45, 5.89], [1.21, 2.51, 3.59], [6.73, 8.49, 1.72], [7.42, 0.67, 2.51], [1.32, 0.83, 5.43], [6.13, 8.44, 6.08], [4.34, 3.64, 4.93], [2.87, 6.4, 1.09], [0.92, 6.47, 5.22], [1.1, 3.72, 6.44], [6.83, 5.92, 6.63], [2.46, 5.1, 3.75], [7.6, 1.93, 7.34], [7.09, 6.65, 4.39], [8.84, 6.66, 1.31], [4.78, 5.04, 2.77], [3.45, 1.19, 4.06]], "Si": [[4.0, 5.06, 4.21], [3.0, 7.79, 0.26], [1.71, 10.13, 6.41], [8.36, 8.92, 9.31], [1.45, 6.36, 3.74], [4.59, 2.01, 4.85], [4.79, 2.45, 7.76], [1.17, 3.98, 10.23], [8.56, 0.64, 7.03], [5.97, 1.38, 2.16], [1.88, 1.11, 3.88], [2.04, 3.74, 7.85], [5.35, 8.0, 9.3], [8.9, 3.83, 3.95], [10.02, 5.58, 1.53], [8.23, 6.23, 5.52], [0.83, 1.09, 8.45], [0.5, 9.07, 10.11], [7.71, 9.05, 6.31], [5.0, 9.06, 1.69], [5.94, 6.89, 5.54], [3.84, 5.19, 8.89], [10.54, 10.38, 2.16], [9.5, 0.8, 10.55]]}}, "density": {"method": "The volume that VASP's r²SCAN+rVV10 gave after the learned potential's quench.", "known_error": "It was 4% from the measured density (root mean square) in 45 oxide glasses and dense films.", "g_per_cm3": 2.8}, "thermal_conductivity": {"method": "Calculated by the harmonic theory of Allen and Feldman, in r²SCAN+rVV10 without spin, by our plane-wave PAW DFT code. That relaxed the cell's atoms again at its volume, to 0.003 eV/Å, and found its force constants by perturbation theory, at 500 eV and Γ. They were interpolated to 4×4×4 wavevectors, with the long-ranged forces of the Born charges. A mode's diffusivity sums its couplings to the others by the heat flux, and we gave that sum's delta function a Gaussian's standard deviation of 1.7 meV, which is four spacings of the lower half of the modes. The modes have Bose–Einstein statistics, and the structure is frozen at every temperature. Anharmonicity, the long free paths of sound waves, any electrons' heat and a film's interfaces are left out.", "known_error": "It usually reads low, and it failed its check on films. For about 55 bulk oxide glasses at room temperature, it gave a median 0.8 of the measured value, and 0.65 to 1.1 for eight in ten. About a quarter of those were measured as diffusivities, which we multiplied by our own heat capacities. For 19 oxide and nitride films the median was 0.8 too, but that range was 0.5 to 1.6, and it predicted the changes between one laboratory's films no better than assuming none. In–Zn and In–Ga–Zn oxides read 0.45 to 0.75, and no oxide of Hf or Zr could be checked. Other temperatures are nearly unchecked, and the cold values can be much lower still, as Si₃N₄'s was at 100 K.", "at_300_k_w_per_m_k": 1.14, "along_x_y_and_z_at_300_k_w_per_m_k": [1.03, 1.24, 1.15], "by_temperature_w_per_m_k": {"100 K": 0.451, "150 K": 0.7, "200 K": 0.889, "250 K": 1.03, "300 K": 1.14, "400 K": 1.28, "500 K": 1.37, "600 K": 1.43}}, "dielectric_response": {"method": "Perturbation theory in r²SCAN+rVV10 by our DFT code, on a shifted 2×2×2 mesh, with the ions' part from the harmonic modes at Γ. One soft mode can dominate that part in a cell.", "known_error": "These weren't themselves checked against measurements. In 356 oxide cells both constants were a median 2% above those of a method in VASP, whose static constant erred by about 25% against measured oxides. That one was 1.6 to 1.8 times too high for five of nine films with much La or Zr, and only 0.4 to 0.6 of the four highest measured constants, those of Nb₂O₅, SrTa₂O₆, LaLuO₃ and a bismuth borate.", "electronic_dielectric_constant": 3.22, "static_dielectric_constant": 7.22, "mean_born_charges_e": {"Al": 2.72, "N": -2.25, "O": -1.88, "Si": 3.14}}, "run_times": ["r²SCAN+rVV10 relaxation, perturbation theory with a field and Allen–Feldman sums in our DFT code (100 atoms): 550 s on 16 vCPUs (AMD EPYC)."]}